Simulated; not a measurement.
{"formula": "MgAlVO4", "space_group": "Imma", "property": "Bader charges", "method": {"name": "r²SCAN+U (U = 1 eV on V), with Bader's analysis of the density", "program": "our DFT code", "known_error": "In our tests on over 100 crystals, our DFT code's and VASP's mean charges of an element differed by 0.01 e in the median, and by about 0.3 e at most, in perchlorates, where our DFT code's match a calculation with all the electrons."}, "notes": ["Sites are numbered by element in the order of the structure's list, and are given only where an element's atoms differ by 0.05 e or more.", "A Bader charge is not an oxidation state: in a salt it's usually smaller, and in an alloy it also counts how the atoms share the space.", "Our own script averages the atoms' charges, and gives any maximum of the density on a bond between two like atoms of a non-metal or metalloid to those atoms.", "The remaining notes are on the crystal's structure and ground state.", "In our tests on oxides, the gap in r²SCAN with a U missed measured ones by 0.5 eV on average, and was about as often too wide as too narrow.", "r²SCAN+U can choose the wrong magnetic order, or give one to a crystal that really has none."], "structure": {"cell": {"a": 5.832, "b": 5.8, "c": 8.196}, "sites": [["Mg", "4c", 0.25, 0.25, 0.25], ["Al", "4e", 0, 0.25, 0.6307], ["V", "4a", 0, 0, 0], ["O", "8h", 0, 0.0009, 0.2417], ["O", "8i", 0.2488, 0.25, 0.9982]], "relaxed_in": "r²SCAN+U (U = 1 eV on V)", "starting_structure": "a calculated one from the Alexandria database"}, "values": {"mean_charges_e": {"Mg": 1.75, "Al": 2.56, "V": 1.93, "O": -1.56}, "charges_of_unlike_sites_e": {"O1": -1.59, "O2": -1.53}, "mean_basin_volumes_Å3": {"Mg": 4.3, "Al": 3.7, "V": 7.7, "O": 13.4}}, "ground_state": {"method": "r²SCAN+U", "program": "our DFT code", "energy_above_hull_meV_per_atom": 27, "magnetic_order": "antiferromagnetic"}, "run_times": {"this_property": ["Our DFT code, r²SCAN+U single point with Bader charges (28 atoms, 160 k-points, spin-polarised): 39 s on 16 vCPUs (AMD EPYC)."]}}